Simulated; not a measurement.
{"fragment": "CH3CNCH3", "formula": "C3H6N", "face": "RhAl(110)", "about": "Part of a network of reactions for the thermal atomic layer deposition of RhAl on itself. The slab was cut from the crystal at rev-vdW-DF2's lattice (a = 2.990 Å), and is 6.4 Å thick, with its lowest 50% of atoms held and Al and Rh outermost. In rev-vdW-DF2 it had the lowest surface energy of 8 endings of 5 low-index faces that aren't polar, each in its smallest cell, at chemical potentials midway between those of the film's equilibria with its two neighbouring solids. In rev-vdW-DF2's tests of this slab with Cl, CO and an adatom, a finer k-mesh than the energies' moved an energy of adsorption by up to 0.04 eV (2.3%), a wider cell (where the site was the same) by 0.009 eV (0.5%), and more held layers by 0.06 eV (3.7%), where the percentages are of those energies' mean size.", "method": "Plane-wave PAW DFT. rev-vdW-DF2 made the structures and vibrations, from starts that learned potentials proposed, and r²SCAN+rVV10, optB88-vdW and RPBE are single points on those structures. optB88-vdW is close kin to rev-vdW-DF2, so their agreement shows little, and RPBE has no dispersion, so it binds large fragments too weakly. A star marks what is adsorbed. Each fragment is alone in its cell on a clean face, where a film that grows is crowded and rough. Energies are electronic, with no zero-point energy unless they say so. The slab is Al32Rh32, with its lowest 32 atoms held, in a cell of 1.01 nm² by 22.5 Å, with a dipole correction. Its k-mesh is 2×2 shifted for structures and 3×3 for energies, which are extrapolated from a Gaussian smearing of 0.2 eV. Each energy had a search for lower electronic states. rev-vdW-DF2's also tested for a magnet, and the other methods have spin only where it found one. Free molecules and solids were relaxed in rev-vdW-DF2 too, in cells and meshes of their own, and each method has one cutoff for them and the slab. Atoms count as bonded within 1.22 times the sum of their covalent radii plus 0.1 Å, and hollows of different stacking aren't told apart. Wavenumbers are with the slab held still, so by the reduced mass the stretch of a bond to one of its atoms is too low, by up to about half where that atom is much the lighter.", "search": "The learned potential PET-MAD relaxed 112 starts, which were made by docking it at random sites. It then tried 64 changes to the lowest. Another learned potential relaxed 144 more starts. DFT relaxed 5 of the proposed structures.", "known_errors": ["Against 9 binding energies of H, O and small molecules on Ru, Rh and Ir, derived from measurements, the mean absolute error was 0.33 eV (29% of the mean size) in rev-vdW-DF2, 0.49 (43%) in r²SCAN+rVV10, 0.33 (29%) in optB88-vdW and 0.29 (25%) in RPBE. In rev-vdW-DF2, all of them were too strong. RPBE's error is mostly that of NH₃ and two alkanes, which it binds too weakly or not at all. In rev-vdW-DF2, 7 differences between them of over 0.2 eV (0.61 on average) were 25% off, and 100% had the right sign. So rev-vdW-DF2 missed our pass mark (0.2 eV and 25%, with differences under 50% off and 85% right in sign). Trends between faces are barely tested. No measured case had a halogen, a precursor or a large ligand, or was on Mo or a compound.", "A random 75 early fragments were searched again, about three times as hard and from another seed. In rev-vdW-DF2 that found a state over 0.1 eV lower (3% of a mean formation energy) in 6 of them, by at most 0.8 eV. The larger ones among them had had about 50 to 65 starts on PET-MAD, where later ones have 112."], "formation_energy_eV": {"reaction": "3 CH4(g) + NH3(g) → CH3CNCH3* + 4.5 H2(g)", "rev-vdW-DF2": 2.33, "r²SCAN+rVV10": 2.6, "optB88-vdW": 2.3, "RPBE": 3.74, "range": "1.44 eV, 53% of their mean size (0.30 eV without RPBE)", "signs": "agree"}, "in_rev-vdW-DF2": {"bonded": "C to 1 Rh; N to 1 Al and 1 Rh", "bonds_to_the_slab_Å": {"C5–Rh(s)": [2.03], "N6–Al(s)": [1.97], "N6–Rh(s)": [2.37]}, "own_bonds_Å": {"C1–C5": 1.5, "C5–N6": 1.35, "N6–C7": 1.47}, "bader_charge_e": -0.59, "bader_charges_e": {"C1": 0.01, "C5": 0.3, "N6": -1.33, "C7": 0.3}, "work_function_eV": {"clean": 5.05, "with_it": 4.15}, "d_band_centre_of_the_bonded_atoms_when_clean_eV": -1.61, "largest_move_of_a_slab_atom_Å": 0.15, "wavenumbers_cm-1": "49 99 141 154 217 254 258 282 358 442 633 883 935 1014 1057 1076 1142 1317 1326 1392 1406 1418 1435 1440 2912 2926 2966 2992 3008 3045", "poses_and_their_eV_above_it_on_the_structures_mesh": [["C to 1 Rh; N to 1 Al", -0.01], ["C to 1 Rh; N to 1 Al and 1 Rh", 0.0]], "structure_Å": "C1 0.00 0.00 2.91; H2 0.80 0.60 3.38; H3 0.37 -1.02 2.74; H4 -0.83 -0.06 3.64; C5 -0.52 0.62 1.65; N6 -0.85 1.93 1.66; C7 -0.73 2.77 2.87; H8 0.30 2.79 3.25; H9 -1.41 2.39 3.66; H10 -1.04 3.79 2.61; Rh(s) -0.90 -0.34 -0.10; Al(s) -1.97 2.21 0.07; Rh(s) 0.74 2.01 -0.09"}, "run_times": ["a search for a fragment's poses with the learned potential PET-MAD (74 atoms): 550 s on 16 vCPUs (Intel Xeon).", "relaxations with a learned potential, and not DFT (74 atoms): 22 s on one shared H100.", "rev-vdW-DF2 relaxation of a slab, 6 runs (64 to 74 atoms): 21 to 370 s each on 16 vCPUs (AMD EPYC, Intel Xeon).", "rev-vdW-DF2 single point on a slab, with a search for lower electronic states, 4 runs (64 to 74 atoms): 12 to 554 s each on 16 vCPUs (AMD EPYC, Intel Xeon).", "r²SCAN+rVV10 single point on a slab, with a search for lower electronic states, 2 runs (64 to 74 atoms): 55 to 88 s each on 16 vCPUs (AMD EPYC).", "optB88-vdW single point on a slab, with a search for lower electronic states, 2 runs (64 to 74 atoms): 19 to 27 s each on 16 vCPUs (AMD EPYC).", "RPBE single point on a slab, with a search for lower electronic states, 2 runs (64 to 74 atoms): 16 to 94 s each on 16 vCPUs (AMD EPYC, Intel Xeon).", "rev-vdW-DF2 force constants of an adsorbate by finite differences in the DFT code, 2 runs (74 atoms): 344 to 1,019 s each on 16 vCPUs (AMD EPYC, Intel Xeon)."]}